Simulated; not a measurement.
{"formula": "SrPdAgGa2", "space_group": "I-4m2", "property": "plasma frequency and Fermi velocity", "method": {"name": "r²SCAN", "program": "The DFT code and BoltzTraP2 26.3.1", "known_error": "In our tests on 28 metals, its plasma frequencies missed the measured ones by 13% in the median and were mostly too high, most of all in the magnets Fe and FeSn, at 1.7 and 2.6 times the measured."}, "notes": ["BoltzTraP2 interpolated the bands from 180 irreducible k-points. The sums over the Fermi surface are at 300 K, without spin–orbit coupling. The plasma frequency is Drude's, unscreened. All electrons are taken to have one mean free path λ, which isn't calculated. Correlations that make electrons heavier are left out."], "structure": {"cell": {"a": 4.569, "c": 10.035}, "sites": [["Sr", "2a", 0, 0, 0], ["Pd", "2c", 0, 0.5, 0.25], ["Ag", "2d", 0, 0.5, 0.75], ["Ga", "4e", 0, 0, 0.3696]], "relaxed_in": "r²SCAN", "starting_structure": "a calculated one from the Alexandria database"}, "values": {"plasma_frequency_eV": 5.32, "rms_fermi_velocity_1e5_m_per_s": 7.41, "resistivity_times_mean_free_path_1e-16_ohm_m2": 13.5, "lowest_plasma_frequency_eV": 5.27, "highest_plasma_frequency_eV": 5.35, "resistivity_times_mean_free_path_along_best_axis_1e-16_ohm_m2": 12.6, "resistivity_times_mean_free_path_along_worst_axis_1e-16_ohm_m2": 15.9}, "ground_state": {"method": "r²SCAN", "program": "dft", "energy_above_hull_meV_per_atom": 52, "magnetic_order": "none"}, "notes_on_the_results": {"notes": ["The plasma frequency is 5.35 eV in the ab plane and 5.27 along c, with a root mean square of 5.32. On their own k-mesh, these sums have 0.41 states per eV and atom at the Fermi level.", "The resistivity times λ is 12.6 × 10⁻¹⁶ Ω m² in the ab plane and 15.9 along c, with a harmonic mean of 13.5."]}, "run_times": {"this_property": ["r²SCAN single point with band energies, 3 runs (5 atoms, 400 k-points): from 21 s (bands at 84 k-points) to 56 s (bands at 320 k-points) on 4 vCPUs, summing to 1.8 min.", "BoltzTraP2, band interpolation and Boltzmann transport, 2 runs (5 atoms, 4 bands): 10 s (84 irreducible k-points) and 11 s (180 irreducible k-points) on 4 vCPUs (AMD EPYC).", "Together these used 8.7 vCPU-minutes."]}}